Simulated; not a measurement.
{"series": "O on P's site in different crystals, at a charge of −1, as a scatterer of heat", "what_changes": "the host, in order of its own conductivity", "about": "These values are gathered from the members' own records, and the series may have further members that aren't given here. A pair of members is compared in the methods that have both. The methods disagree on it if two put it in opposite orders, each by more than any stated margin, and it's otherwise too close to tell if one is within that margin. Signs are counted likewise. A percentage is null where the mean size is within the margin. Agreement between methods doesn't show that they're right.", "quantities": [{"quantity": "the thermal resistivity that 1e20 defects per cm³ add at 300 K, in m K/kW", "methods_and_checks": ["Each value is from VASP's force constants in that method, our T-matrix for one defect, and phono3py's Boltzmann equation, with our own sum over the three lowest branches. HSE06 and PBEsol take part of their force constants from r²SCAN, so the three aren't independent. Scattering by free carriers is left out, and for dopants that give them the measured added resistivity is typically four times r²SCAN's. For other impurities r²SCAN's is typically off by a factor of 1.6, either way. Both missed our pass mark of 1.5. Defects nearly always lower the conductivity, so the tally of signs says little here."], "members": [{"member": "InP", "r²SCAN": 18.7, "HSE06": 17.5, "PBEsol": 16.9}, {"member": "GaP", "note": "It's rough in every method, for a reason that its own record gives. In r²SCAN the guest has moved 0.8 Å off the site of the P that it replaces, so it isn't a plain substitution.", "r²SCAN": 27.6, "HSE06": 28.2, "PBEsol": 27.0}, {"member": "AlP", "note": "In r²SCAN the guest has moved 0.8 Å off the site of the P that it replaces, so it isn't a plain substitution.", "r²SCAN": 10.3, "HSE06": 10.7, "PBEsol": 11.0}, {"member": "BP", "note": "In r²SCAN the guest has moved 0.6 Å off the site of the P that it replaces, so it isn't a plain substitution.", "r²SCAN": 4.58, "HSE06": 4.69, "PBEsol": 4.99}], "agreement": {"all methods": {"on_each_member's_sign": {"agree": 4, "disagree": 0}, "on_each_pair's_order": {"agree": 6, "disagree": 0}}, "HSE06 against r²SCAN": {"on_each_member's_sign": {"agree": 4, "disagree": 0}, "on_each_pair's_order": {"agree": 6, "disagree": 0}, "mean_difference": -0.0225, "mean_absolute_difference_as_percent_of_the_mean_size": 3.8, "mean_absolute_difference_in_changes_between_members_as_percent_of_their_mean_size": 7.3}, "PBEsol against r²SCAN": {"on_each_member's_sign": {"agree": 4, "disagree": 0}, "on_each_pair's_order": {"agree": 6, "disagree": 0}, "mean_difference": -0.323, "mean_absolute_difference_as_percent_of_the_mean_size": 5.7, "mean_absolute_difference_in_changes_between_members_as_percent_of_their_mean_size": 11.0}}}, {"quantity": "the fall in the conductivity, as a mean over directions, at 300 K with 1e20 defects per cm³, in per cent", "methods_and_checks": ["Each value is from VASP's force constants in that method, our T-matrix for one defect, and phono3py's Boltzmann equation, with our own sum over the three lowest branches. HSE06 and PBEsol take part of their force constants from r²SCAN, so the three aren't independent. Scattering by free carriers is left out, and for dopants that give them the measured added resistivity is typically four times r²SCAN's. For other impurities r²SCAN's is typically off by a factor of 1.6, either way. Both missed our pass mark of 1.5. Defects nearly always lower the conductivity, so the tally of signs says little here."], "members": [{"member": "InP", "r²SCAN": 54.3, "HSE06": 55.2, "PBEsol": 47.0}, {"member": "GaP", "note": "It's rough in every method, for a reason that its own record gives. In r²SCAN the guest has moved 0.8 Å off the site of the P that it replaces, so it isn't a plain substitution.", "r²SCAN": 73.9, "HSE06": 76.1, "PBEsol": 72.7}, {"member": "AlP", "note": "In r²SCAN the guest has moved 0.8 Å off the site of the P that it replaces, so it isn't a plain substitution.", "r²SCAN": 52.5, "HSE06": 53.3, "PBEsol": 48.0}, {"member": "BP", "note": "In r²SCAN the guest has moved 0.6 Å off the site of the P that it replaces, so it isn't a plain substitution.", "r²SCAN": 67.4, "HSE06": 70.7, "PBEsol": 70.4}], "agreement": {"margin": 1.0, "all methods": {"on_each_member's_sign": {"agree": 4, "disagree": 0}, "on_each_pair's_order": {"agree": 5, "disagree": 0, "too_close_to_tell": 1}}, "HSE06 against r²SCAN": {"on_each_member's_sign": {"agree": 4, "disagree": 0}, "on_each_pair's_order": {"agree": 6, "disagree": 0}, "mean_difference": 1.8, "mean_absolute_difference_as_percent_of_the_mean_size": 2.9, "mean_absolute_difference_in_changes_between_members_as_percent_of_their_mean_size": 11.4}, "PBEsol against r²SCAN": {"on_each_member's_sign": {"agree": 4, "disagree": 0}, "on_each_pair's_order": {"agree": 5, "disagree": 0, "too_close_to_tell": 1}, "mean_difference": -2.5, "mean_absolute_difference_as_percent_of_the_mean_size": 6.4, "mean_absolute_difference_in_changes_between_members_as_percent_of_their_mean_size": 44.2}}}, {"quantity": "the guest's mean stiffness against being moved alone, as a change in per cent from that of the atom that it replaces", "methods_and_checks": ["Each value is from VASP's force constants in that method, our T-matrix for one defect, and phono3py's Boltzmann equation, with our own sum over the three lowest branches. HSE06 and PBEsol take part of their force constants from r²SCAN, so the three aren't independent. Scattering by free carriers is left out, and for dopants that give them the measured added resistivity is typically four times r²SCAN's. For other impurities r²SCAN's is typically off by a factor of 1.6, either way. Both missed our pass mark of 1.5."], "members": [{"member": "InP", "r²SCAN": -55.0, "HSE06": -60.0, "PBEsol": -49.0}, {"member": "GaP", "note": "It's rough in every method, for a reason that its own record gives. In r²SCAN the guest has moved 0.8 Å off the site of the P that it replaces, so it isn't a plain substitution.", "r²SCAN": -26.0, "HSE06": -25.0, "PBEsol": -30.0}, {"member": "AlP", "note": "In r²SCAN the guest has moved 0.8 Å off the site of the P that it replaces, so it isn't a plain substitution.", "r²SCAN": -15.0, "HSE06": -16.0, "PBEsol": -17.0}, {"member": "BP", "note": "In r²SCAN the guest has moved 0.6 Å off the site of the P that it replaces, so it isn't a plain substitution.", "r²SCAN": -35.0, "HSE06": -34.0, "PBEsol": -39.0}], "agreement": {"margin": 2.0, "all methods": {"on_each_member's_sign": {"agree": 4, "disagree": 0}, "on_each_pair's_order": {"agree": 6, "disagree": 0}}, "HSE06 against r²SCAN": {"on_each_member's_sign": {"agree": 4, "disagree": 0}, "on_each_pair's_order": {"agree": 6, "disagree": 0}, "mean_difference": -1.0, "mean_absolute_difference_as_percent_of_the_mean_size": 6.1, "mean_absolute_difference_in_changes_between_members_as_percent_of_their_mean_size": 15.5}, "PBEsol against r²SCAN": {"on_each_member's_sign": {"agree": 4, "disagree": 0}, "on_each_pair's_order": {"agree": 6, "disagree": 0}, "mean_difference": -1.0, "mean_absolute_difference_as_percent_of_the_mean_size": 12.2, "mean_absolute_difference_in_changes_between_members_as_percent_of_their_mean_size": 24.8}}}]}